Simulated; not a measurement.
{"formula": "Ba2ScTaSe6", "space_group": "Fm-3m", "property": "relaxed structure and formation energy", "method": {"name": "r²SCAN+rVV10", "program": "dft"}, "notes": ["A learned potential took the relaxation's first steps, and DFT finished it. No distortion of lower symmetry was looked for, except any that an order of spins or orbitals brings, so the crystal may be unstable against one.", "The hull is built from a list of measured and predicted phases of these elements, in the same method. Most of those were relaxed by a learned potential and then loosely by DFT, which in a few left the potential's cell as it was.", "In our tests the cohesive energies of 22 transition metals missed by 0.4 eV per atom on average, and a compound carries its elements' errors in proportion.", "Our list of phases has no other structure of this formula, so none was compared.", "With spin–orbit coupling a gap in r²SCAN+rVV10 is usually too narrow, so it needn't be nearer the real one than the gap without."], "caution": "Some of these results are doubtful; see the notes after them.", "structure": {"cell": {"a": 10.294}, "sites": [["Ba", "8c", 0.25, 0.25, 0.25], ["Sc", "4a", 0, 0, 0], ["Ta", "4b", 0.5, 0.5, 0.5], ["Se", "24e", 0.2539, 0, 0]], "relaxed_in": "r²SCAN+rVV10", "before_relaxation": {"source": "a calculated one from the Open Quantum Materials Database", "space_group": "Fm-3m", "cell": {"a": 10.361}, "sites": [["Ba", "8c", 0.25, 0.25, 0.25], ["Sc", "4a", 0, 0, 0], ["Ta", "4b", 0.5, 0.5, 0.5], ["Se", "24e", 0.2536, 0, 0]]}}, "values": {"formation_energy_eV_per_atom": -1.71, "energy_above_hull_meV_per_atom": 86, "cohesive_energy_eV_per_atom": 5.03, "band_gap_eV": 0.14, "gap_is_direct": true, "least_direct_gap_eV": 0.14, "density_g_per_cm3": 5.93, "volume_Å3_per_atom": 27.27, "magnetic_order": "none", "formation_energy_with_spin_orbit_eV_per_atom": -1.709, "band_gap_with_spin_orbit_eV": 0.0, "states_at_fermi_level_with_spin_orbit_per_eV_per_atom": 0.019, "dimensions_of_bonding": 3, "is_polar": false, "nearest_neighbours_Å": {"Ta–Se": 2.53, "Sc–Se": 2.61, "Ba–Se": 3.64}, "neighbours": {"Ba": "12 Se at 3.64 Å [BaSe₁₂ cuboctahedron]", "Sc": "6 Se at 2.61 Å [ScSe₆ octahedron]", "Ta": "6 Se at 2.53 Å [TaSe₆ octahedron]", "Se": "1 Ta at 2.53 Å, 1 Sc at 2.61 Å (Ta–Se–Sc 180°) and 4 Ba at 3.64 Å"}, "lowest_mixture_of_other_formulas": [{"formula": "Ba3Ta2Se8", "space_group": "P2", "share_of_atoms": 0.65, "formation_energy_eV_per_atom": -1.608, "structure_is_by_analogy": true}, {"formula": "BaSc2Se4", "space_group": "Pnma", "share_of_atoms": 0.35, "formation_energy_eV_per_atom": -2.143, "structure_is_by_analogy": true}], "energy_above_that_mixture_meV_per_atom": 86}, "notes_on_the_results": {"notes": ["The values with spin–orbit coupling rest on a further run, with no atom moved. All the others leave it out. The states at the Fermi level that it has with the coupling are averaged over about 0.1 eV, and the mesh of k-points doesn't resolve so few.", "With a gap as narrow as this crystal's, r²SCAN+rVV10 can put the wrong valley lowest, as it does in Ge.", "Through its 12 Se, Ba shares faces with 6 Ba, 4 Sc and 4 Ta, and corners with 12 Ba. Through its 6 Se, Sc shares faces with 8 Ba, and corners with 6 Ta. Through its 6 Se, Ta shares faces with 8 Ba, and corners with 6 Sc.", "The formation energy is relative to bcc Ba, hcp Sc (ferromagnetic in r²SCAN+rVV10, unlike the real metal; the moments lower that metal by about 40 meV per Sc atom), bcc Ta and trigonal Se.", "No moments survive from a start with parallel spins.", "The band gap is direct, at Γ.", "With spin–orbit coupling any gap is at most 0.05 eV.", "In r²SCAN+rVV10, a gap as narrow as this crystal's is often half the real one, or less."], "on_the_method": {"known_error": "On compounds with a large volume per atom in our tests, it missed measured formation enthalpies by 0.06 eV per atom and volumes by 1.7% on average. Its competing phases and elements may have used any of our builds. Put on one zero, their energies agreed within 0.13 meV per atom in nine of ten, but about one magnetic run in fifty ended in another state."}}, "run_times": {"relaxation_and_ground_state": ["The learned potential PET-MAD, first guess at the structure, which DFT may not use (10 atoms): 12 s on 4 vCPUs (AMD EPYC).", "r²SCAN+rVV10 single point, 6 runs (10 atoms): from 6 s (4×4×4 k-mesh, light settings) to 10 s (4×4×4 k-mesh, spin-polarised, light settings) on 4 vCPUs (AMD EPYC), summing to 54 s.", "r²SCAN+rVV10 relaxation (10 atoms, 4×4×4 k-mesh, 4 steps): 11 s on 4 vCPUs (AMD EPYC).", "r²SCAN+rVV10 single point with band energies, 3 runs (10 atoms, 5×5×5 k-mesh): from 8 s (bands at 2 k-points) to 17 s (bands at 32 k-points) on 4 vCPUs (AMD EPYC), summing to 35 s.", "r²SCAN+rVV10+SOC single point with band energies (10 atoms, 4×4×4 k-mesh, bands at 5 k-points): 9 s on 16 vCPUs (AMD EPYC).", "r²SCAN+rVV10+SOC single point with density of states (10 atoms, 4×4×4 k-mesh, 8×8×8 k-mesh for the density of states): 46 s on 16 vCPUs (AMD EPYC).", "Together these used 22 vCPU-minutes."]}}